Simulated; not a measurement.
{"formula": "Ca3AgAl3Sn2", "space_group": "P-62m", "property": "relaxed structure and formation energy", "method": {"name": "r²SCAN", "program": "dft", "known_error": "On alloys and other crystals with few anions or none in our tests, it missed measured formation enthalpies by 0.05 eV per atom and volumes by 1.5% on average. Its competing phases and elements may have used any of our builds. Put on one zero, their energies agreed within 0.13 meV per atom in nine of ten, but about one magnetic run in fifty ended in another state."}, "notes": ["A learned potential took the relaxation's first steps, and DFT finished it. No distortion of lower symmetry was looked for, except any that an order of spins or orbitals brings, so the crystal may be unstable against one.", "The values with spin–orbit coupling rest on a further run, with no atom moved. All the others leave it out.", "The hull is built from a list of measured and predicted phases of these elements, in the same method. Most of those were relaxed by a learned potential and then loosely by DFT, which in a few left the potential's cell as it was.", "In our tests the cohesive energies of 22 transition metals missed by 0.4 eV per atom on average, and a compound carries its elements' errors in proportion.", "The states at the Fermi level are averaged over about 0.1 eV.", "The formation energy is relative to fcc Ca, fcc Ag, fcc Al and grey Sn.", "Our list of phases has no other structure of this formula, so none was compared.", "r²SCAN puts grey tin, the reference for Sn, about 0.1 eV per atom too far below white tin, the metal (against the real difference in Mehl et al., arXiv:2010.07168). So a metal's formation energy can be about 0.1 eV too high for each Sn atom, as our fit to measured intermetallics also finds, with a wide scatter. That changes its energy above the hull only where elemental Sn is a competing phase."], "structure": {"cell": {"a": 7.287, "c": 4.575}, "sites": [["Ca", "3f", 0.4179, 0, 0], ["Ag", "1a", 0, 0, 0], ["Al", "3g", 0.7736, 0, 0.5], ["Sn", "2d", "1/3", "2/3", 0.5]], "relaxed_in": "r²SCAN", "before_relaxation": {"source": "a calculated one from the Alexandria database", "space_group": "P-62m", "cell": {"a": 7.33, "c": 4.592}, "sites": [["Ca", "3f", 0.4189, 0, 0], ["Ag", "1a", 0, 0, 0], ["Al", "3g", 0.7735, 0, 0.5], ["Sn", "2d", "1/3", "2/3", 0.5]]}}, "values": {"formation_energy_eV_per_atom": -0.489, "energy_above_hull_meV_per_atom": 12, "cohesive_energy_eV_per_atom": 3.42, "band_gap_eV": 0.0, "states_at_fermi_level_per_eV_per_atom": 0.22, "unenhanced_sommerfeld_coefficient_mJ_per_K2_per_mol_of_atoms": 0.53, "density_g_per_cm3": 4.31, "volume_Å3_per_atom": 23.38, "magnetic_order": "none", "formation_energy_with_spin_orbit_eV_per_atom": -0.491, "band_gap_with_spin_orbit_eV": 0.0, "states_at_fermi_level_with_spin_orbit_per_eV_per_atom": 0.22, "dimensions_of_bonding": 3, "is_polar": false, "nearest_neighbours_Å": {"Ag–Al": 2.82, "Al–Sn": 2.9, "Ca–Ag": 3.05}, "neighbours": {"Ca": "1 Ag at 3.05 Å, 4 Sn at 3.16 Å, 6 Al (2 at 3.46 and 4 at 3.49 Å) and 4 Ca at 3.79 Å", "Ag": "6 Al at 2.82 Å and 3 Ca at 3.05 Å", "Al": "2 Ag at 2.82 Å, 2 Al at 2.86 Å, 2 Sn at 2.90 Å and 6 Ca (2 at 3.46 and 4 at 3.49 Å)", "Sn": "3 Al at 2.90 Å and 6 Ca at 3.16 Å"}, "lowest_mixture_of_other_formulas": [{"formula": "CaSn", "space_group": "Cmcm", "share_of_atoms": 0.444, "formation_energy_eV_per_atom": -0.75, "structure_is_from": "the Materials Project"}, {"formula": "Ca2AgAl7", "space_group": "P4mm", "share_of_atoms": 0.222, "formation_energy_eV_per_atom": -0.278, "structure_is_by_analogy": true}, {"formula": "CaAg2Al3", "space_group": "P6/mmm", "share_of_atoms": 0.2, "formation_energy_eV_per_atom": -0.302, "structure_is_from": "Alexandria"}, {"formula": "Ca3Ag2Al7", "space_group": "R-3m", "share_of_atoms": 0.133, "formation_energy_eV_per_atom": -0.338, "structure_is_from": "the Materials Project"}], "energy_above_that_mixture_meV_per_atom": 12}, "notes_on_the_results": {"notes": ["No moments survive from a start with parallel spins.", "Its electrons could fill whole bands, but these overlap the next by at least 1.13 eV."]}, "run_times": {"relaxation_and_ground_state": ["The learned potential PET-MAD, first guess at the structure, which DFT may not use (9 atoms): 13 s on 4 vCPUs (Intel Xeon).", "r²SCAN single point, 4 runs (9 atoms): from 9 s (200 k-points, light settings) to 32 s (80 k-points, spin-polarised) on 4 vCPUs, summing to 75 s.", "r²SCAN relaxation (9 atoms, 200 k-points, 4 steps): 21 s on 4 vCPUs (Intel Xeon).", "r²SCAN single point with band energies (9 atoms, 324 k-points, bands at 108 k-points): 14 s on 16 vCPUs (AMD EPYC).", "r²SCAN single point with density of states (9 atoms, 112 k-points, 896-point k-mesh for the density of states): 19 s on 4 vCPUs (AMD EPYC).", "r²SCAN+SOC single point with density of states (9 atoms, 112 k-points, 896-point k-mesh for the density of states): 15 s on 16 vCPUs (AMD EPYC).", "Together these used 16 vCPU-minutes."]}}